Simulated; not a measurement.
{"formula": "BaAg2SnS4", "space_group": "I222", "property": "electronic permittivity and Born charges", "method": {"name": "HSE06 perturbation theory, with the ions held, on the structure from r²SCAN", "program": "dft", "known_error": "In our tests of HSE06 on 19 crystals without moments, the electronic permittivity was typically 2% from the measured one, and at worst 35% too low."}, "notes": ["Those differ slightly, which adds to the error of any difference between the runs, and can by itself fail a check.", "The indices and the reflectance, at normal incidence, hold well below the gap and above the vibrations, and the polarisability is by Clausius and Mossotti's relation. A single permittivity is a mean over directions, and the single index and the reflectance follow from the mean electronic permittivity. The principal indices are listed lowest first, and the birefringence is their spread.", "Tensors have x along a and y in the plane of a and b, and a Born tensor is that of the atom at its site's listed position, with a row for each direction of the field.", "The structure's stability wasn't tested in HSE06.", "The values leave out spin–orbit coupling.", "The remaining notes are on the crystal's structure and ground state.", "r²SCAN puts Cu's and Ag's filled d levels too high, so such a compound's gap is typically 0.6 to 1.1 eV too narrow, and can close."], "caution": "Some of these results are doubtful; see the notes after them.", "values": {"electronic_permittivity": 5.58, "refractive_index": 2.36, "principal_refractive_indices": [2.257, 2.374, 2.453], "birefringence": 0.196, "reflectance_below_the_gap": 0.164, "electronic_polarisability_Å3_per_formula_unit": 29.3, "electronic_permittivity_tensor": [[6.02, 0, 0], [0, 5.63, 0], [0, 0, 5.09]], "born_charges_e": [{"site": "Ag", "mean": 1.01, "tensor": [[1.23, 0.05, 0], [0.23, 1.23, 0], [0, 0, 0.58]]}, {"site": "Ba", "mean": 2.83, "tensor": [[2.43, 0, 0], [0, 2.99, 0], [0, 0, 3.06]]}, {"site": "Sn", "mean": 3.07, "tensor": [[3.34, 0, 0], [0, 2.63, 0], [0, 0, 3.25]]}, {"site": "S", "mean": -1.98, "tensor": [[-2.06, 0.47, -0.06], [0.32, -2.02, 0.27], [0.03, 0.27, -1.87]]}]}, "structure": {"cell": {"a": 6.862, "b": 7.232, "c": 8.188}, "sites": [["Ag", "4i", 0, 0, 0.3134], ["Ba", "2b", 0.5, 0, 0], ["Sn", "2d", 0, 0.5, 0], ["S", "8k", 0.2031, 0.3088, 0.1701]], "relaxed_in": "r²SCAN", "starting_structure": "a measured one from the Crystallography Open Database"}, "ground_state": {"method": "r²SCAN", "program": "dft", "energy_above_hull_meV_per_atom": 0, "magnetic_order": "none"}, "notes_on_the_results": {"notes": ["The field's k-mesh was a little too coarse. So HSE06's response is corrected by two thirds of the change that r²SCAN shows from that mesh to a converged one, since HSE06's electronic permittivity changed by about that share in our tests. Uncorrected, the mean electronic permittivity is 5.51.", "Where the gap without exact exchange is narrow or closed, as it is here, HSE06's electronic permittivity can be far off."]}, "run_times": {"this_property": ["HSE06 single point (8 atoms, 45 k-points): 23 s on 16 vCPUs (AMD EPYC).", "HSE06 DFPT permittivity and Born charges with their ground state (8 atoms, 45 k-points): 13 min on 16 vCPUs (AMD EPYC).", "r²SCAN DFPT permittivity and Born charges with their ground state (8 atoms, 45 k-points): 2.3 min on 4 vCPUs (AMD EPYC).", "r²SCAN DFPT permittivity and Born charges with their ground state (8 atoms, 5×5×5 k-mesh, further k-points of its own for the field's response): 17 s on 16 vCPUs (AMD EPYC).", "Together these used 3.8 vCPU-hours."]}}